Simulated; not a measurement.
{"formula": "TiAl3", "space_group": "I4/mmm", "property": "dilute substitutional solute", "of": {"solute": "W"}, "method": {"name": "r²SCAN supercell, relaxed in a fixed cell and corrected for its strain", "program": "dft", "known_error": "In pure non-magnetic metals, plain r²SCAN missed 22 measured heats of solution by 0.13 eV on average and up to 0.5, 32 changes of volume by 0.6 Å³ and up to 3.8, with transition metals' the worst, and 18 bindings with a vacancy by 0.07 eV and up to 0.2, and all three heats at saturation were 0.3 to 0.7 eV too high; no compound was checked."}, "notes": ["One atom of W took the place of one of Ti or Al in a supercell of 64 atoms that repeats every 10.8 Å, and the atoms were relaxed in the fixed cell. Each of three unlike sites was calculated.", "No site between the atoms was calculated. Each relaxation kept its starting symmetry, so a lower form with less would have been missed. Zero-point motion and the entropy of vibrations are left out.", "An element's sites are numbered in the order in which the structure lists them."], "caution": "The crystal's structure or ground state is in some doubt; see the notes after the results.", "structure": {"cell": {"a": 3.824, "c": 8.562}, "sites": [["Ti", "2a", 0, 0, 0], ["Al", "2b", 0, 0, 0.5], ["Al", "4d", 0, 0.5, 0.25]], "relaxed_in": "r²SCAN", "starting_structure": "a calculated one from the Materials Project"}, "values": {"replaces": "Ti", "heat_of_solution_from_its_element_eV": -1.03, "chemical_potential_of_the_replaced_atom_for_that_heat_from_its_element_eV": -1.72, "heat_of_solution_at_saturation_eV": -0.24, "change_of_volume_Å3_per_solute_atom": -4.8, "strongest_binding_with_a_neighbouring_vacancy_that_is_not_rare_at_that_chemical_potential_eV": 0.1, "that_vacancy_is_of": "Ti"}, "ground_state": {"method": "r²SCAN", "program": "dft", "energy_above_hull_meV_per_atom": 9, "magnetic_order": "none"}, "notes_on_the_results": {"notes": ["Its heat of solution on Ti is −1.03 eV, counted from bcc W (space group Im-3m), so dissolving it gives off heat. That is for the growth of the host that favours the solute most, with a chemical potential, counted from the element at 0 K, of −1.72 eV for Ti, in equilibrium with elemental Al. It would be 1.00 eV on Al1 and 1.22 eV on Al2, in the growth that favours each. So those differences aren't site preferences. In a growth in which the host is poorest in Ti, the W prefers the site of Ti to that of Al1 by 2.34 eV. In a growth in which the host is poorest in Al, the W prefers the site of Ti to that of Al1 by 1.10 eV. At saturation the heat on Ti is −0.24 eV, with chemical potentials, counted from the elements at 0 K, of −0.38 eV for W and −1.30 eV for Ti, in equilibrium with solid TiWAl₆ (structure by analogy). That heat depends on how stable solid TiWAl₆ really is, for which only a predicted structure was used. With little or no cost even then, it may dissolve far beyond the dilute limit, or form a compound that isn't listed.", "Relaxing moves the nearest atoms: 12 Al by 0.01 Å inwards on average. By the cell's stress and the host's bulk modulus, each atom of W would shrink the crystal by 4.8 Å³, or 31% of a mean atom's volume. The W has next to no moment.", "Its binding energy with a vacancy of Ti at 3.82 Å is 0.10 eV, so they attract. There the W, which is on Ti, hardly moves towards the empty site or away. With other neighbours it is 0.13 eV for Al1 at 2.70 Å and 0.07 eV for Al2 at 2.87 Å. Each is counted from the solute and the vacancy in cells of their own, with every cell corrected for its strain. A lone vacancy takes 0.90 eV on Ti, 2.56 eV on Al1 and 2.82 eV on Al2, in the growth for which the heat of solution is given. A kind that takes over 0.3 eV more than the cheapest is rare, and its binding doesn't count.", "The remaining notes are on the crystal's structure and ground state.", "The crystal lies 9 meV per atom above another structure of this formula, in space group I4/mmm too but with its atoms arranged differently."]}, "run_times": {"this_property": ["Choice of a supercell: 3 s on 16 vCPUs (AMD EPYC).", "r²SCAN single point, 8 runs: from 6 s (4 atoms, 2,304 k-points) to 3.2 min (63 atoms, 144 k-points) on 4 vCPUs, summing to 9.9 min.", "r²SCAN single point, 16 runs: from 25 s (64 atoms, 16 k-points, spin-polarised) to 95 s (63 atoms, 144 k-points) on 16 vCPUs (AMD EPYC), summing to 14 min.", "r²SCAN relaxation in a fixed cell, 16 runs (16 k-points): from 14 s (64 atoms, 3 steps) to 36 s (64 atoms, 4 steps) on 16 vCPUs, summing to 6.2 min.", "r²SCAN relaxation in a fixed cell, 3 runs (16 k-points): from 59 s (64 atoms, 4 steps) to 1.7 min (63 atoms, spin-polarised, 2 steps) on 4 vCPUs (Intel Xeon), summing to 3.8 min.", "Together these used 6.2 vCPU-hours.", "Its runs, timed or not, include those on the perfect crystal, but not any shared ones behind its elements' energies and its competing phases."]}}